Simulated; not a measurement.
{"formula": "YZrIr", "space_group": "P-62m", "property": "optical response and colour of a metal", "method": {"name": "r²SCAN", "program": "dft", "known_error": "In our tests on 21 metals, its reflectance near 633 nm missed the measured one by 4 percentage points in the median, but by 19 to 28 in copper, TiN and AuAl₂, and in an earlier test by 38 in VN."}, "notes": ["The spectrum is that of independent particles, without local fields or spin–orbit coupling. The free electrons' damping isn't calculated, but taken as 0.1 eV. The transitions between bands are smeared by 0.1 eV, and their lifetimes, which would smooth peaks and dips, are left out.", "A reflectance is a flat surface's at normal incidence, and the colour is that of its mirror reflection in daylight. They and ε are means over polarisations. The film is free-standing and has that mean ε, and the sunlight is AM1.5G. The sphere is far smaller than the wavelength, and a value for a range is a mean over photon energy. The dip is the lowest clear local minimum from 390 to 750 nm, and its place is only rough.", "The lowest plasmon is taken as the first energy at which ε₁ rises through zero with an ε₂ under 2, or under 5 if that zero is sharp. The strongest peak of energy loss can lie far higher. Over 8 eV ε₁ often grazes zero, so the plasmon can be many eV wide, and another zero could have counted. Its energy hasn't been tested against measurement."], "caution": "The crystal's structure or ground state is in some doubt; see the notes after the results.", "structure": {"cell": {"a": 7.039, "c": 4.655}, "sites": [["Y", "3f", 0.417, 0, 0], ["Zr", "3g", 0.7433, 0, 0.5], ["Ir", "1a", 0, 0, 0], ["Ir", "2d", "1/3", "2/3", 0.5]], "relaxed_in": "r²SCAN", "starting_structure": "a calculated one from the Alexandria database"}, "values": {"unscreened_plasma_energy_of_free_electrons_eV": 2.91, "least_unscreened_plasma_energy_over_polarisations_eV": 2.59, "polarisation_of_plasmon_and_onset": "along c", "lowest_plasmon_eV": 13.14, "interband_onset_eV": null, "reflectance_percent": {"450 nm": 44, "550 nm": 42, "633 nm": 47, "650 nm": 49}, "permittivity_at_633_nm": {"ε1": 1.4, "ε2": 16}, "dip_in_reflectance": {"wavelength_nm": 520, "reflectance_percent": 40}, "interband_ε2": {"0.5 eV": 62, "0.75 eV": 28, "1 eV": 22, "1.25 eV": 22, "1.5 eV": 21, "2 eV": 15, "3 eV": 14, "5 eV": 9.4}, "colour_CIELAB": {"L*": 71, "a*": 5, "b*": -1, "C*": 5}, "sunlight_absorbed_by_an_opaque_piece_percent": 48, "daylight_through_a_10_nm_film_percent": 32, "width_of_hyperbolic_range_eV": 0.0, "absorption_of_a_small_sphere_in_water_um2_per_um3": {"400 to 700 nm": 14, "700 to 1350 nm": 6.4}, "mean_interband_ε2_from_800_to_2500_nm": 27}, "ground_state": {"method": "r²SCAN", "program": "dft", "energy_above_hull_meV_per_atom": 71, "magnetic_order": "none"}, "notes_on_the_results": {"notes": ["The free electrons' plasma energy is 2.91 eV (2.6 across c and 3.5 along c). The plasmon is given for light polarised along c, where the crystal conducts best. That polarisation's ε₁ first rises through zero at 1.04 eV, but with an ε₂ of 14 that is too damped to count as a plasmon. The lowest zero that is sharp, or has little loss, is the plasmon at 13.14 eV.", "Up to 8 eV, the mean ε₂ of the transitions between bands has a local peak of 17 at 4.2 eV. For light polarised along c, the ε₂ of the transitions between bands is already over 1 at 0.3 eV, the lowest energy that is looked at, so no onset is given. A clear window, in which it stays under 1 just above the plasmon, is looked for only where the plasmon lies under 5 eV.", "At 633 nm, by axis, ε is 1.6 + 19i across c and 1.2 + 9.0i along c. Depending on the polarisation, it reflects 51% across c and 38% along c, a contrast of 13 points.", "The absorption of a small sphere of it in water has no strong, clear peak between 0.5 and 5 eV, but rises to 55 μm² per μm³ by 5 eV. The sphere's plasmon needs ε₁ near −3.5 and a small ε₂.", "From 0.97 eV to 1.04 eV, ε₁ is negative for one polarisation and positive for another, and that is the widest of several such stretches. But to count as hyperbolic it has to be larger in size than ε₂ in both, and no such range is 0.05 eV wide. Within that stretch it comes nearest at 1.02 eV, where ε is 2.1 + 27i across c and −1.3 + 14i along c.", "The remaining notes are on the crystal's structure and ground state.", "The crystal lies 71 meV per atom above another structure of this formula, one built by analogy with a form of YIrSi, in space group Pnma."]}, "run_times": {"this_property": ["r²SCAN single point with independent-particle optics (9 atoms, 360 k-points, 164 bands, k·p interpolation between the k-points): 2.4 min on 4 vCPUs (Intel Xeon)."]}}